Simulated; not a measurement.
{"formula": "Zn4MnS5", "space_group": "P3m1", "property": "dielectric response", "method": {"name": "r²SCAN finite displacements for the vibrations and the Born charges, by forces and Berry phases, and HSE06 perturbation theory for the electronic permittivity, at 0 K, in its magnetic order and averaged over that order's domains", "program": "dft", "known_error": "In our tests of this method on magnetic insulators in which HSE06 gave a value, most of them with a U, the electronic permittivity was typically 5% from the measured one (12 crystals, whose mean errors reached 10%), and the static one typically 7% (15, many measured at room temperature, whose mean errors reached 21%)."}, "notes": ["Perturbation theory here doesn't take r²SCAN with spin, so the electronic permittivity is HSE06's, on the same structure.", "The indices and the reflectance, at normal incidence, hold well below the gap and above the vibrations, and the polarisability is by Clausius and Mossotti's relation. A single permittivity is a mean over directions, and the single index and the reflectance follow from the mean electronic permittivity. The principal indices are listed lowest first, and the birefringence is their spread.", "Tensors have x along a and y in the plane of a and b, and a Born tensor is that of the atom at its site's listed position, with a row for each direction of the field. An element's sites are numbered in the structure's order.", "The listed frequencies are harmonic, at Γ and transverse, with each degenerate set given once. Stability away from Γ wasn't calculated.", "The static permittivity is for a cell that keeps its shape, so it leaves out any part from a piezoelectric strain.", "The remaining notes are on the crystal's structure and ground state.", "A non-collinear magnetic order, of which none was calculated, may be lower.", "r²SCAN can choose the wrong magnetic order, or give one to a crystal that really has none."], "caution": "The crystal's structure or ground state is in some doubt; see the notes after the results.", "structure": {"cell": {"a": 3.822, "c": 31.553}, "sites": [["Zn", "1a", 0, 0, 0], ["Zn", "1a", 0, 0, 0.1974], ["Zn", "1a", 0, 0, 0.3948], ["Zn", "1a", 0, 0, 0.5922], ["Zn", "1a", 0, 0, 0.7961], ["Zn", "1b", "1/3", "2/3", 0.0987], ["Zn", "1b", "1/3", "2/3", 0.2961], ["Zn", "1b", "1/3", "2/3", 0.4936], ["Mn", "1b", "1/3", "2/3", 0.6946], ["Mn", "1b", "1/3", "2/3", 0.8984], ["S", "1a", 0, 0, 0.0741], ["S", "1a", 0, 0, 0.2715], ["S", "1a", 0, 0, 0.469], ["S", "1a", 0, 0, 0.6663], ["S", "1a", 0, 0, 0.8702], ["S", "1b", "1/3", "2/3", 0.1728], ["S", "1b", "1/3", "2/3", 0.3702], ["S", "1b", "1/3", "2/3", 0.5677], ["S", "1b", "1/3", "2/3", 0.7711], ["S", "1b", "1/3", "2/3", 0.975]], "relaxed_in": "r²SCAN", "starting_structure": "a calculated one from the Materials Project"}, "values": {"static_permittivity": 8.07, "electronic_permittivity": 5.11, "ionic_permittivity": 2.97, "refractive_index": 2.26, "principal_refractive_indices": [2.254, 2.254, 2.27], "birefringence": 0.016, "reflectance_below_the_gap": 0.149, "electronic_polarisability_Å3_per_formula_unit": 27.5, "static_permittivity_tensor": [[7.94, 0, 0], [0, 7.94, 0], [0, 0, 8.34]], "electronic_permittivity_tensor": [[5.08, 0, 0], [0, 5.08, 0], [0, 0, 5.15]], "born_charges_e": [{"site": "Zn1", "mean": 1.99, "tensor": [[1.96, 0, 0], [0, 1.96, 0], [0, 0, 2.06]]}, {"site": "Zn2", "mean": 1.99, "tensor": [[1.95, 0, 0], [0, 1.95, 0], [0, 0, 2.07]]}, {"site": "Zn3", "mean": 1.99, "tensor": [[1.95, 0, 0], [0, 1.95, 0], [0, 0, 2.07]]}, {"site": "Zn4", "mean": 1.99, "tensor": [[1.97, 0, 0], [0, 1.97, 0], [0, 0, 2.05]]}, {"site": "Zn5", "mean": 1.99, "tensor": [[1.98, 0, 0], [0, 1.98, 0], [0, 0, 2.02]]}, {"site": "Zn6", "mean": 1.99, "tensor": [[1.95, 0, 0], [0, 1.95, 0], [0, 0, 2.06]]}, {"site": "Zn7", "mean": 1.99, "tensor": [[1.95, 0, 0], [0, 1.95, 0], [0, 0, 2.07]]}, {"site": "Zn8", "mean": 1.99, "tensor": [[1.95, 0, 0], [0, 1.95, 0], [0, 0, 2.06]]}, {"site": "Mn1", "mean": 1.82, "tensor": [[1.81, 0, 0], [0, 1.81, 0], [0, 0, 1.85]]}, {"site": "Mn2", "mean": 1.83, "tensor": [[1.81, 0, 0], [0, 1.81, 0], [0, 0, 1.86]]}, {"site": "S1", "mean": -1.98, "tensor": [[-1.95, 0, 0], [0, -1.95, 0], [0, 0, -2.06]]}, {"site": "S2", "mean": -1.99, "tensor": [[-1.95, 0, 0], [0, -1.95, 0], [0, 0, -2.07]]}, {"site": "S3", "mean": -1.99, "tensor": [[-1.95, 0, 0], [0, -1.95, 0], [0, 0, -2.07]]}, {"site": "S4", "mean": -1.89, "tensor": [[-1.87, 0, 0], [0, -1.87, 0], [0, 0, -1.93]]}, {"site": "S5", "mean": -1.88, "tensor": [[-1.86, 0, 0], [0, -1.86, 0], [0, 0, -1.91]]}, {"site": "S6", "mean": -1.99, "tensor": [[-1.95, 0, 0], [0, -1.95, 0], [0, 0, -2.07]]}, {"site": "S7", "mean": -1.99, "tensor": [[-1.95, 0, 0], [0, -1.95, 0], [0, 0, -2.07]]}, {"site": "S8", "mean": -1.98, "tensor": [[-1.95, 0, 0], [0, -1.95, 0], [0, 0, -2.03]]}, {"site": "S9", "mean": -1.94, "tensor": [[-1.92, 0, 0], [0, -1.92, 0], [0, 0, -1.96]]}, {"site": "S10", "mean": -1.95, "tensor": [[-1.92, 0, 0], [0, -1.92, 0], [0, 0, -2.01]]}], "infrared_active_frequencies_cm-1": [25, 26, 45, 49, 60, 62, 62, 63, 66, 69, 71, 115, 121, 158, 165, 188, 188, 199, 267, 267, 273, 273, 274, 275, 276, 278, 279, 300, 300, 321, 322, 337, 338, 338, 339, 343, 345], "permittivity_that_each_adds": [0.0, 0.0, 0.0, 0.0, 0.0, 0.0, 0.0, 0.0, 0.01, 0.0, 0.0, 0.0, 0.0, 0.0, 0.0, 0.0, 0.0, 0.02, 0.2, 0.31, 0.98, 0.0, 1.04, 0.11, 0.01, 0.02, 0.0, 0.03, 0.24, 0.0, 0.0, 0.0, 0.0, 0.0, 0.0, 0.0, 0.0], "other_optical_frequencies_cm-1": [340], "highest_polar_longitudinal_frequency_cm-1": 349}, "ground_state": {"method": "r²SCAN", "program": "dft", "energy_above_hull_meV_per_atom": 9, "magnetic_order": "antiferromagnetic"}, "notes_on_the_results": {"notes": ["Of the 2.97 that the ions add to the mean permittivity, 1.04 comes from the vibration at 274 cm⁻¹ (kinetic energy 66% S and 25% Zn), 0.98 from that at 273 cm⁻¹ (68% S and 32% Zn) and 0.31 from that at 267 cm⁻¹ (70% S and 29% Zn). The lowest vibration that adds 0.1 or more is at 267 cm⁻¹ (70% S and 30% Zn), and adds 0.20. The polar vibrations' mean frequency, weighted by what each adds and taken over inverse squares, is 274 cm⁻¹. That leaves out those under 267 cm⁻¹, which together add only 0.03.", "The lowest optical vibration's kinetic energy is 58% Zn and 33% S, and the highest one's 71% S and 24% Mn.", "For comparison, the crystal was relaxed again and calculated wholly in PBEsol, with a U of 3.9 eV on Mn. Its volume there is 1.0% smaller. Its gap on the k-mesh is then 2.00 eV. That gives a mean electronic permittivity of 5.94 and a static one of 8.72, with the lowest vibration at 24 cm⁻¹. That relaxation, and any run in PBEsol with phonons or Berry phases, count in this record's times, but not in its values.", "The remaining notes are on the crystal's structure and ground state.", "In its magnetic order, a distortion strains the crystal by up to 0.2% and shifts atoms by up to 0.02 Å, which is averaged out in the structure that is given.", "Without a U, the gap in r²SCAN of a compound with moments on an open d shell can be several times too narrow."]}, "run_times": {"this_property": ["r²SCAN finite-difference Γ-point phonons with their ground state (40 atoms, 24 k-points, spin-polarised): 33 min on 16 vCPUs (AMD EPYC).", "r²SCAN single point with Berry-phase polarisation, 81 runs (40 atoms, 80 k-points, spin-polarised): 48 s to 2.8 min each on 16 vCPUs, summing to 2.2 h.", "HSE06 single point (40 atoms, 15 k-points, spin-polarised): 1.9 min on 16 vCPUs (AMD EPYC).", "HSE06 DFPT permittivity and Born charges with their ground state (40 atoms, 15 k-points, further k-points of its own for the field's response, spin-polarised): 80 min on 32 vCPUs (AMD EPYC).", "PBEsol+U single point, 2 runs (40 atoms, spin-polarised): 15 s (18 k-points) and 26 s (48 k-points) on 16 vCPUs (AMD EPYC).", "PBEsol+U relaxation (40 atoms, 18 k-points, spin-polarised, 5 steps): 45 s on 16 vCPUs (AMD EPYC).", "PBEsol+U single point with band energies, 2 runs (40 atoms, 48 k-points, spin-polarised): 41 s (bands at 11 k-points) and 82 s (bands at 37 k-points) on 16 vCPUs (AMD EPYC).", "PBEsol+U DFPT Γ-point phonons, permittivity and Born charges with their ground state (40 atoms, 24 k-points, further k-points of its own for the field's response, spin-polarised): 8.1 min on 16 vCPUs (AMD EPYC).", "Together these used 90 vCPU-hours."]}}